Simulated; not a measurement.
{"formula": "LiCuPuSe3", "space_group": "Cmcm", "property": "electric field gradients and quadrupole couplings", "method": {"name": "r²SCAN", "program": "dft", "known_error": "In our tests on 74 crystals, none a known magnet or with a U, 83 quadrupole couplings lay typically 10% from the measured ones, but small ones can be far off, and in four salts with nearly degenerate d orbitals Fe's Mössbauer splittings were mostly 1.6 to 3 times too large."}, "notes": ["The gradients are for atoms at rest. Vzz is the tensor's principal value of largest size. A coupling is the size of eQVzz/h, for the isotope's tabulated quadrupole moment Q (Stone, IAEA, INDC(NDS)-0833, 2021). A site's number counts its element's sites in the structure's order.", "Spin–orbit coupling is left out, which can move the gradients at and beside Pu. In our tests it moved some heavy elements' by next to nothing, and Bi's in Bi₂Se₃ by over half.", "The gradients are those of the magnetic state, whose order, uneven filling of the orbitals or slight distortion can give a site a gradient or an asymmetry that the structure's symmetry forbids. Where it makes a site's atoms differ, the largest is given. An NQR line leaves out the hyperfine field of that order, which would split it.", "The remaining notes are on the crystal's structure and ground state.", "A partly filled 5f shell has several states in r²SCAN, and a calculation can end in one that is up to 0.1 eV per atom above the lowest, with another gap and another ranking of the magnetic orders.", "r²SCAN puts the filled 5f levels of plutonium too high and the empty ones too low, so the real gap may be much wider than r²SCAN's.", "r²SCAN can choose the wrong magnetic order, or give one to a crystal that really has none."], "caution": "The crystal's structure or ground state is in some doubt; see the notes after the results.", "values": {"sites": {"Li": {"Vzz_1e21_V_per_m2": 0.046, "asymmetry": 0.79, "isotope": "7Li", "quadrupole_coupling_size_MHz": 0.044, "highest_NQR_line_MHz": 0.024}, "Cu": {"Vzz_1e21_V_per_m2": 0.21, "asymmetry": 0.29, "Vzz_axis": "along c", "isotope": "63Cu", "quadrupole_coupling_size_MHz": 1.14, "highest_NQR_line_MHz": 0.577}, "Pu": {"Vzz_1e21_V_per_m2": null}, "Se1": {"Vzz_1e21_V_per_m2": 9.91, "asymmetry": 0.6}, "Se2": {"Vzz_1e21_V_per_m2": 8.57, "asymmetry": 0.31}}}, "structure": {"cell": {"a": 4.007, "b": 12.897, "c": 10.666}, "sites": [["Li", "4c", 0, 0.2243, 0.25], ["Cu", "4c", 0, 0.5221, 0.25], ["Pu", "4a", 0, 0, 0], ["Se", "4c", 0, 0.912, 0.25], ["Se", "8f", 0, 0.3597, 0.5765]], "relaxed_in": "r²SCAN", "starting_structure": "a calculated one from the Open Quantum Materials Database"}, "ground_state": {"method": "r²SCAN", "program": "dft", "energy_above_hull_meV_per_atom": 22, "magnetic_order": "antiferromagnetic"}, "notes_on_the_results": {"notes": ["In 10²¹ V/m², Vzz comes out as −19.5 (asymmetry 0.34) at Pu. That isn't given as a value, since the f shell may be partly filled, and this calculation can't be relied on for which of its orbitals are filled.", "By Löwdin's projections, Cu's d orbitals hold 9.71 electrons, and dxy + dx²−y² − (dxz + dyz)/2 − dz² is +0.04, with z along the axis of Vzz. These counts move charge from anions to cations, so they compare only between sites with like neighbours, and to about 0.03 electron. A positive imbalance makes Vzz more positive, but uneven p orbitals, which aren't counted, often outweigh it.", "The remaining notes are on the crystal's structure and ground state.", "The ground state's moments on plutonium are the spins alone, without the orbital moments that spin–orbit coupling brings. The real moments on plutonium, and their order, may be quite different, or they may vanish.", "The ground state's band edges weren't searched for again with spin–orbit coupling, so its gap with that may be too wide."]}, "run_times": {"this_property": ["r²SCAN single point with electric field gradients (24 atoms, 90 k-points, spin-polarised): 1.7 min on 16 vCPUs (Intel Xeon).", "r²SCAN single point (24 atoms, 90 k-points, spin-polarised): 1.8 min on 16 vCPUs (Intel Xeon).", "Together these used 55 vCPU-minutes."]}}